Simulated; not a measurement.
{"formula": "HoMnO3", "space_group": "P6_3cm", "property": "the elastic constants, and the bulk, shear and Young's moduli", "method": {"name": "small strains, starting from the crystal as relaxed in vdW-DF2", "program": "VASP 6.6.1", "run_in": "vdW-DF2", "as_run": ["VASP strained the relaxed crystal, in vdW-DF2."], "in_general": "The cell is strained slightly along each independent direction, its atoms are relaxed, and the elastic constants are read from the stresses, in the ground state's own method and magnetic order. The moduli are Hill's means for a dense polycrystal at 0 K. They say how a perfect crystal gives at first, and nothing of when it yields or breaks. Our DFT code, VASP or ABINIT gives the forces and stresses, and our own scripts fit the constants to them. Outside our DFT code they also relax the atoms, and they correct VASP's stress for its cutoff.", "caveats": ["Our PAW files hold the 4f electrons of Ho in the core, as those of a trivalent ion, so its 4f moments and levels are left out unless a method treats that shell by name."]}, "notes": ["VASP strained the relaxed crystal, in vdW-DF2."], "structure": {"cell": {"a": 6.233, "c": 11.685}, "sites": [["Ho", "2a", 0, 0, 0], ["Ho", "4b", "1/3", "2/3", 0.0444], ["Mn", "6c", 0.3339, 0, 0.2755], ["O", "2a", 0, 0, 0.299], ["O", "4b", "1/3", "2/3", 0.2559], ["O", "6c", 0.3061, 0, 0.1124], ["O", "6c", 0.3604, 0, 0.4382]], "relaxed_in": "vdW-DF2", "starting_structure": "a measured one from the Crystallography Open Database"}, "values": {"bulk_modulus_in_GPa": 146, "shear_modulus_in_GPa": 70, "Young's_modulus_in_GPa": 182}, "notes_on_the_results": {"notes": ["Elastic constants in GPa (atoms relaxed under strains of about 1%, x along a and y in the plane of a and b, averaged over magnetic domains): C₁₁ = 204, C₁₂ = 92.8, C₁₃ = 114, C₃₃ = 291, C₄₄ = 88.8.", "A polycrystal, by Hill's mean: bulk modulus 146 GPa, shear modulus 70.3 GPa, Young's modulus 182 GPa, Poisson's ratio 0.29."]}, "run_times": {"this_calculation": ["The learned potential PET-OMat, finite-difference Hessian to precondition DFT's relaxation, 9 runs (30 atoms): 15 to 26 s each on 4 vCPUs (Intel Xeon), summing to 3.0 min.", "VASP, vdW-DF2 relaxation in a fixed cell for the elastic constants, 9 runs (30 atoms, 128 k-points, spin-polarised): from 26 min (2 steps) to 3.2 h (7 steps) on 32 vCPUs, summing to 13 h.", "Together these used 405 vCPU-hours."]}}